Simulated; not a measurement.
{"formula": "Ti3O4", "space_group": "Fmm2", "property": "refractive index and optical absorption", "method": {"name": "r²SCAN+U by independent particles, moved to HSE06's gap, without excitons, local fields, phonons or spin–orbit coupling", "program": "dft", "known_error": "We have no test on magnets, and in our tests on 54 other crystals with direct gaps over 1.2 eV, it missed the refractive index measured below the gap by 3% on average."}, "notes": ["Those differ slightly, which adds to the error of any difference between the runs, and can by itself fail a check.", "HSE06 can hold up moments and open a false gap in a compound that is really a metal, as many with one d electron or a mixed valence are.", "The onsets share the error of HSE06's gap. In our tests on seven magnetic oxides of Ti or V, HSE06's gap was 0.9 to 2.2 eV wider than the measured one.", "The remaining notes are on the crystal's structure and ground state.", "r²SCAN+U can choose the wrong magnetic order, or give one to a crystal that really has none.", "A U can give moments to a compound with one d electron that really has none, as it does the metal SrVO₃, and VO₂, whose ions really pair."], "caution": "Some of these results are doubtful; see the notes after them.", "structure": {"cell": {"a": 6.15, "b": 8.242, "c": 5.792}, "sites": [["Ti", "4a", 0, 0, 0], ["Ti", "8b", 0.25, 0.25, 0.237], ["O", "8c", 0, 0.2489, 0.4883], ["O", "8d", 0.2483, 0, 0.7446]], "relaxed_in": "r²SCAN+U (U = 1.4 eV on Ti)", "starting_structure": "a calculated one from the Materials Project"}, "values": {"refractive_index_at_long_wavelengths": 3.32, "electronic_permittivity": 11.0, "refractive_index_at_589_nm": 3.52, "refractive_index_at_589_nm_by_polarisation": {"along a": 2.52, "along b": 5.23, "along c": 2.48}, "birefringence_at_long_wavelengths": 0.287, "birefringence_at_589_nm": 2.752, "abbe_number": null, "onset_of_direct_absorption_at_1_per_μm_eV": 1.61, "onset_above_band_gap_eV": 0.88, "onset_of_direct_absorption_at_10_per_μm_eV": 1.73, "direct_absorption_at_589_nm_per_μm": 76, "efficiency_of_an_ideal_solar_cell_0.5_μm_thick_by_direct_absorption_percent": 10.7}, "ground_state": {"method": "r²SCAN+U", "program": "dft", "energy_above_hull_meV_per_atom": 65, "magnetic_order": "antiferromagnetic"}, "notes_on_the_results": {"notes": ["Every transition is moved up by 0.55 eV, which makes the least direct gap 0.86 eV, as in HSE06. The band gap in HSE06 is 0.73 eV, and without phonons nothing is absorbed between the two.", "The transition across r²SCAN+U's least direct gap is forbidden or nearly so: its Kane energy 2|p|²/m is under 0.01 eV. The first transition at that point whose mean Kane energy is 1 eV or more lies 0.84 eV higher.", "Direct absorption that is under 1 per μm, but can still matter in a thick piece, begins at the least direct gap of 0.86 eV.", "The polarisations' onsets lie close together: their spread, from where one reaches 1 per μm to where all do, is 0.04 eV.", "Up to 8 eV, the mean ε₂, smoothed by 0.1 eV, has peaks of 30 at 2.0 eV, 3.7 at 3.4 eV and 3.2 at 4.4 eV.", "Light of 589 nm lies above the direct gap, so the index there is the real part of a complex one, which we haven't tested and which can change fast with the wavelength. The mean index doesn't rise from 656 nm to 486, where it is 5.58 and 1.25, so it has no Abbe number.", "Sunlight (AM1.5G) offers 59.1 mA/cm² above the band gap of 0.73 eV, of which a film 500 nm thick on a mirror, with no reflection at its front, absorbs 27.1 by direct transitions. With only the radiative loss of a perfect absorber with that gap, a film's efficiency would be 10.7%. That is as uncertain as the absorption near the edge.", "The shift exceeds the gap that it corrects, so the strength of the absorption near the edge is uncertain. Where that absorption is strong, the index is uncertain too, even at long wavelengths. In a magnet one shift for all transitions is crude, and those within an ion's own shell, which colour many such crystals, are missing.", "The remaining notes are on the crystal's structure and ground state.", "The crystal's relaxation began in space group I4/mmm with 7 atoms in the primitive cell, and didn't keep that symmetry.", "The lowest calculated mixture of competing phases rests on the fitted energy of Ti, with which that metal's compounds are usually off by 0.1 eV for each of its atoms, and seldom by over 0.3. Alloys and other metal-rich compounds of Ti are left out in r²SCAN+U, and one of them might lower the mixture.", "Against the structure on which the magnetic orders were first compared, the lowest one's relaxation strains the crystal by up to 3.3% and shifts atoms by up to 0.05 Å."]}, "run_times": {"this_property": ["HSE06 single point with band energies, 2 runs (14 atoms, 48 k-points, spin-polarised): 43 s (bands at 2 k-points) and 53 s (bands at 4 k-points) on 16 vCPUs (AMD EPYC).", "PBEsol+U single point, 2 runs (14 atoms, 3×3×3 k-mesh, spin-polarised): 9 to 10 s each on 4 vCPUs (AMD EPYC).", "PBEsol+U search for the lowest filling of the orbitals (14 atoms, 3×3×3 k-mesh, spin-polarised, light settings): 2.2 min on 4 vCPUs (AMD EPYC).", "HSE06 single point with band energies (14 atoms, 48 k-points, bands at 2 k-points, spin-polarised): 1.8 min on 16 vCPUs (AMD EPYC).", "r²SCAN+U single point with independent-particle optics, 2 runs (14 atoms, 300 k-points, spin-polarised): 53 s (1 k-point for the optics, 47 empty bands) and 12 min (66 empty bands, k·p interpolation between the k-points) on 16 vCPUs (AMD EPYC).", "Together these used 4.5 vCPU-hours."]}}